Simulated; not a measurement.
{"formula": "Cd3Mn2Te5", "space_group": "I-4m2", "property": "electric field gradients and quadrupole couplings", "method": {"name": "r²SCAN+rVV10", "program": "dft", "known_error": "In our tests on 74 crystals, none a known magnet or with a U, 83 quadrupole couplings lay typically 10% from the measured ones, but small ones can be far off, and in four salts with nearly degenerate d orbitals Fe's Mössbauer splittings were mostly 1.6 to 3 times too large."}, "notes": ["The gradients are for atoms at rest. Vzz is the tensor's principal value of largest size. A coupling is the size of eQVzz/h, for the isotope's tabulated quadrupole moment Q (Stone, IAEA, INDC(NDS)-0833, 2021). A site's number counts its element's sites in the structure's order.", "Spin–orbit coupling is left out, which can move the gradients at and beside Te. In our tests it moved some heavy elements' by next to nothing, and Bi's in Bi₂Se₃ by over half.", "The gradients are those of the magnetic state, whose order, uneven filling of the orbitals or slight distortion can give a site a gradient or an asymmetry that the structure's symmetry forbids. Where it makes a site's atoms differ, the largest is given. An NQR line leaves out the hyperfine field of that order, which would split it.", "The remaining notes are on the crystal's structure and ground state.", "Without a U, the gap in r²SCAN+rVV10 of a compound with moments on an open d shell can be several times too narrow.", "With spin–orbit coupling a gap in r²SCAN+rVV10 is usually too narrow, so it needn't be nearer the real one than the gap without.", "r²SCAN+rVV10 can choose the wrong magnetic order, or give one to a crystal that really has none."], "caution": "Some of these results are doubtful; see the notes after them.", "structure": {"cell": {"a": 4.543, "c": 32.017}, "sites": [["Cd", "2a", 0, 0, 0], ["Cd", "4e", 0, 0, 0.1981], ["Mn", "4e", 0, 0, 0.401], ["Te", "2c", 0, 0.5, 0.25], ["Te", "4f", 0, 0.5, 0.0522], ["Te", "4f", 0, 0.5, 0.6459]], "relaxed_in": "r²SCAN+rVV10", "starting_structure": "a calculated one, made by putting other elements into a structure from the Materials Project or the Crystallography Open Database and relaxing it with the learned potential PET-OMat"}, "values": {"sites": {"Cd1": {"Vzz_1e21_V_per_m2": -0.82, "asymmetry": 0.03}, "Cd2": {"Vzz_1e21_V_per_m2": -0.9, "asymmetry": 0.58}, "Mn": {"Vzz_1e21_V_per_m2": 0.85, "asymmetry": 0.02, "Vzz_axis": "along c", "isotope": "55Mn", "quadrupole_coupling_size_MHz": 6.75, "highest_NQR_line_MHz": 2.02}, "Te1": {"Vzz_1e21_V_per_m2": 2.11, "asymmetry": 0.01}, "Te2": {"Vzz_1e21_V_per_m2": -7.42, "asymmetry": 0.92}, "Te3": {"Vzz_1e21_V_per_m2": -7.3, "asymmetry": 0.95}}}, "ground_state": {"method": "r²SCAN+rVV10", "program": "dft", "energy_above_hull_meV_per_atom": 12, "magnetic_order": "antiferromagnetic"}, "notes_on_the_results": {"notes": ["By Löwdin's projections, Mn's d orbitals hold 5.37 electrons, and dxy + dx²−y² − (dxz + dyz)/2 − dz² is +0.01, with z along the axis of Vzz. These counts move charge from anions to cations, so they compare only between sites with like neighbours, and to about 0.03 electron. A positive imbalance makes Vzz more positive, but uneven p orbitals, which aren't counted, often outweigh it.", "Where the asymmetry is near 1, Vzz's sign and axis say little.", "The remaining notes are on the crystal's structure and ground state.", "The ground state's band edges weren't searched for again with spin–orbit coupling, so its gap with that may be too wide."]}, "run_times": {"this_property": ["r²SCAN+rVV10 single point with electric field gradients (20 atoms, 60 k-points, spin-polarised): 62 s on 16 vCPUs (Intel Xeon).", "r²SCAN+rVV10 single point (20 atoms, 60 k-points, spin-polarised): 86 s on 16 vCPUs (Intel Xeon).", "Together these used 39 vCPU-minutes."]}}